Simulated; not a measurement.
{"formula": "Na2YTiS4", "space_group": "P2/m", "property": "electric field gradients and quadrupole couplings", "method": {"name": "r²SCAN", "program": "dft", "known_error": "In our tests on 74 crystals, none a known magnet or with a U, 83 quadrupole couplings lay typically 10% from the measured ones, but small ones can be far off, and in four salts with nearly degenerate d orbitals Fe's Mössbauer splittings were mostly 1.6 to 3 times too large."}, "notes": ["The gradients are for atoms at rest. Vzz is the tensor's principal value of largest size. A coupling is the size of eQVzz/h, for the isotope's tabulated quadrupole moment Q (Stone, IAEA, INDC(NDS)-0833, 2021). A site's number counts its element's sites in the structure's order.", "The gradients are those of the magnetic state, whose order, uneven filling of the orbitals or slight distortion can give a site a gradient or an asymmetry that the structure's symmetry forbids. Where it makes a site's atoms differ, the largest is given. An NQR line leaves out the hyperfine field of that order, which would split it.", "The remaining notes are on the crystal's structure and ground state.", "r²SCAN can choose the wrong magnetic order, or give one to a crystal that really has none."], "caution": "Some of these results are doubtful; see the notes after them.", "structure": {"cell": {"a": 6.572, "b": 3.823, "c": 6.959, "beta": 108.43}, "sites": [["Na", "1a", 0, 0, 0], ["Na", "1e", 0.5, 0.5, 0], ["Y", "1f", 0, 0.5, 0.5], ["Ti", "1g", 0.5, 0, 0.5], ["S", "2m", 0.2602, 0, 0.7255], ["S", "2n", 0.2793, 0.5, 0.2855]], "relaxed_in": "r²SCAN", "starting_structure": "a calculated one from the Alexandria database"}, "values": {"sites": {"Na1": {"Vzz_1e21_V_per_m2": -0.22, "asymmetry": 0.14, "Vzz_axis": "at 43° to its shortest bond (to S)", "isotope": "23Na", "quadrupole_coupling_size_MHz": 0.566, "highest_NQR_line_MHz": 0.284}, "Na2": {"Vzz_1e21_V_per_m2": -0.36, "asymmetry": 0.56, "Vzz_axis": "at 40° to its shortest bond (to S)", "isotope": "23Na", "quadrupole_coupling_size_MHz": 0.894, "highest_NQR_line_MHz": 0.47}, "Y": {"Vzz_1e21_V_per_m2": 1.58, "asymmetry": 0.94}, "Ti": {"Vzz_1e21_V_per_m2": -6.89, "asymmetry": 0.79, "isotope": "49Ti", "quadrupole_coupling_size_MHz": 41.2, "highest_NQR_line_MHz": 8.23}, "S1": {"Vzz_1e21_V_per_m2": 3.27, "asymmetry": 0.04, "isotope": "33S", "quadrupole_coupling_size_MHz": 5.48, "highest_NQR_line_MHz": 2.74}, "S2": {"Vzz_1e21_V_per_m2": -2.81, "asymmetry": 0.49, "isotope": "33S", "quadrupole_coupling_size_MHz": 4.72, "highest_NQR_line_MHz": 2.45}}}, "ground_state": {"method": "r²SCAN", "program": "dft", "energy_above_hull_meV_per_atom": 46, "magnetic_order": "ferromagnetic", "kind_of_order_is_decided_in_this_method": false}, "notes_on_the_results": {"notes": ["Where the asymmetry is near 1, Vzz's sign and axis say little.", "The remaining notes are on the crystal's structure and ground state.", "The magnetic order is undecided, since the lowest states are too close to rank with confidence.", "The gap depends on the order: in r²SCAN and on the same k-points, another state, with opposed spins and no net moment, has a gap that is 0.11 eV wider.", "Calculated moments can open a gap as narrow as this crystal's in one that is really a metal, as r²SCAN's do in TaSe₂, though a real gap may also be wider."]}, "run_times": {"this_property": ["r²SCAN single point with electric field gradients (8 atoms, 560 k-points, spin-polarised): 4.6 min on 16 vCPUs (Intel Xeon)."]}}